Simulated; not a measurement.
{"formula": "Ba6As2SeS", "space_group": "P2_1/c", "property": "refractive index and optical absorption", "method": {"name": "r²SCAN+rVV10 by independent particles, moved to HSE06's gap, without excitons, local fields, phonons or spin–orbit coupling", "program": "dft", "known_error": "We have no test on magnets, and in our tests on 54 other crystals with direct gaps over 1.2 eV, it missed the refractive index measured below the gap by 3% on average."}, "notes": ["In a magnet one shift for all transitions is crude, and those within an ion's own shell, which colour many such crystals, are missing.", "The onsets share the error of HSE06's gap. We have no test on such magnets, and in our tests on 44 magnetic insulators of 3d metals HSE06 missed the measured gap by 0.7 eV on average.", "The remaining notes are on the crystal's structure and ground state.", "r²SCAN+rVV10 can choose the wrong magnetic order, or give one to a crystal that really has none."], "caution": "Some of these results are doubtful; see the notes after them.", "structure": {"cell": {"a": 7.647, "b": 8.791, "c": 13.792, "beta": 122.96}, "sites": [["Ba", "4e", 0.0996, 0.0493, 0.2543], ["Ba", "4e", 0.2563, 0.6832, 0.0816], ["Ba", "4e", 0.4136, 0.1892, 0.0792], ["As", "4e", 0.3135, 0.113, 0.7523], ["Se", "2a", 0, 0, 0], ["S", "2d", 0.5, 0, 0.5]], "relaxed_in": "r²SCAN+rVV10", "starting_structure": "a calculated one from the Alexandria database"}, "values": {"refractive_index_at_long_wavelengths": 3.27, "electronic_permittivity": 10.7, "refractive_index_at_589_nm": 3.15, "refractive_index_at_589_nm_by_polarisation": {"at 3° from a": 3.14, "along b": 3.13, "nearly perpendicular to the ab plane": 3.19}, "birefringence_at_long_wavelengths": 0.278, "birefringence_at_589_nm": 0.061, "abbe_number": null, "onset_of_direct_absorption_at_1_per_μm_eV": 0.57, "onset_above_band_gap_eV": 0.16, "onset_of_direct_absorption_at_10_per_μm_eV": 0.73, "direct_absorption_at_589_nm_per_μm": 9.1, "efficiency_of_an_ideal_solar_cell_0.5_μm_thick_by_direct_absorption_percent": 9.8}, "ground_state": {"method": "r²SCAN+rVV10", "program": "dft", "energy_above_hull_meV_per_atom": 90, "magnetic_order": "antiferromagnetic"}, "notes_on_the_results": {"notes": ["Every transition is moved up by 0.20 eV, which makes the least direct gap 0.45 eV, as in HSE06. The band gap in HSE06 is 0.41 eV, and without phonons nothing is absorbed between the two.", "The transition across r²SCAN+rVV10's least direct gap is forbidden or nearly so: its Kane energy 2|p|²/m is under 0.01 eV. The first transition at that point whose mean Kane energy is 1 eV or more lies 1.95 eV higher.", "The polarisations' onsets lie close together: their spread, from where one reaches 1 per μm to where all do, is 0.08 eV.", "Up to 7 eV, the mean ε₂, smoothed by 0.1 eV, has peaks of 7.6 at 0.8 eV, 8.0 at 2.7 eV and 6.2 at 4.6 eV.", "Light of 589 nm lies above the direct gap, so the index there is the real part of a complex one, which we haven't tested and which can change fast with the wavelength. The mean index rises by 0.2678 from 656 to 486 nm, for an Abbe number of 8.0, which doesn't count, since the crystal absorbs at or near those wavelengths.", "Sunlight (AM1.5G) offers 66.9 mA/cm² above the band gap of 0.41 eV, of which a film 500 nm thick on a mirror, with no reflection at its front, absorbs 64.3. With only the radiative loss of a perfect absorber with that gap, a film's efficiency would be 9.8%.", "The remaining notes are on the crystal's structure and ground state.", "In r²SCAN+rVV10, a gap as narrow as this crystal's is often half the real one, or less."]}, "run_times": {"this_property": ["HSE06 single point with band energies, 2 runs (40 atoms, 4 k-points, spin-polarised): 63 s (bands at 1 k-point) and 2.5 min (bands at 5 k-points) on 32 vCPUs (Intel Xeon).", "r²SCAN+rVV10 single point with independent-particle optics (40 atoms, 72 k-points, 36-point k-mesh for the optics, 603 bands, k·p interpolation between the k-points, spin-polarised): 14 min on 16 vCPUs (Intel Xeon).", "r²SCAN+rVV10 single point with independent-particle optics (40 atoms, 72 k-points, 1 k-point for the optics, 174 empty bands, spin-polarised): 14 min on 16 vCPUs (Intel Xeon).", "Together these used 9.5 vCPU-hours."]}}